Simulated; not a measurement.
{"formula": "NiCrSe2", "space_group": "P2_1/c", "property": "band gap", "method": {"name": "HSE06, without phonons or spin–orbit coupling", "program": "The DFT code, with its own PAW data", "known_error": "In our tests on 44 magnetic insulators of 3d metals, HSE06 missed the measured gap, mostly an edge of absorption, by 0.7 eV on average, and was usually too wide."}, "notes": ["HSE06 can open a false gap in a magnetic chalcogenide, pnictide or intermetallic compound of V, Cr, Fe, Co or Ni that is really a metal, or make a real gap far too wide: in one of our tests three times the measured one.", "The remaining notes are on the crystal's structure and ground state.", "r²SCAN+rVV10 can give a metal moments that are too large, or that the real one lacks, and can choose the wrong order."], "caution": "The crystal's structure or ground state is in some doubt; see the notes after the results.", "values": {"band_gap_eV": 0.71, "gap_type": null, "least_direct_gap_eV": null}, "structure": {"cell": {"a": 7.36, "b": 6.107, "c": 7.746, "beta": 119.26}, "sites": [["Ni", "4e", 0.141, 0.1362, 0.0662], ["Cr", "4e", 0.034, 0.5343, 0.8207], ["Se", "4e", 0.2033, 0.7482, 0.1445], ["Se", "4e", 0.3088, 0.2483, 0.3948]], "relaxed_in": "r²SCAN+rVV10", "starting_structure": "a calculated one from the Alexandria database"}, "ground_state": {"method": "r²SCAN+rVV10", "program": "dft", "energy_above_hull_meV_per_atom": 153, "band_gap_eV": 0.0, "magnetic_order": "antiferromagnetic"}, "notes_on_the_results": {"notes": ["The band edges were sought over the whole zone, but the least direct gap wasn't.", "HSE06's state is the lowest that the DFT code found in a search among other orbitals, spin states and valences, in the ground state's cell and magnetic order.", "It lies 6.1 meV per atom below the state that HSE06 reaches without a search, which over the whole zone has no gap, or one under 0.05 eV.", "Atoms of Ni whose moments are alike in size in r²SCAN+rVV10, at about 0.72 μB, have from 0.99 to 1.16 μB in it.", "Its electrons have less symmetry than the structure, which wasn't relaxed in that state.", "A distortion would probably widen the gap.", "The search can miss a lower state, and doesn't try orders of the charges or orbitals that need a larger cell.", "The gap is from a k-mesh of 12 points, and changes by under 1% on one of 48.", "The structure was relaxed as a metal's, since r²SCAN+rVV10 leaves it no gap.", "The remaining notes are on the crystal's structure and ground state.", "The ground state's bands, in r²SCAN+rVV10, touch or overlap only slightly, and that functional can close a real gap."]}, "run_times": {"this_property": ["HSE06 single point (32 atoms, 12 k-points, spin-polarised): 62 s on 16 vCPUs (Intel Xeon).", "HSE06 search for a lower state of the electrons (32 atoms, 12 k-points, spin-polarised): 29 min on 16 vCPUs (Intel Xeon).", "HSE06 single point with a search for the band edges (32 atoms, 12 k-points, spin-polarised): 68 s on 16 vCPUs (Intel Xeon).", "HSE06 single point with a search for the band edges, on a denser k-mesh (32 atoms, 48 k-points, spin-polarised): 7.9 min on 16 vCPUs (Intel Xeon).", "HSE06 single point, repeated for the band edges of the state without a search (32 atoms, 12 k-points, spin-polarised): 63 s on 16 vCPUs (Intel Xeon).", "HSE06 single point for the band edges of the state without a search (32 atoms, 12 k-points, spin-polarised): 2.3 min on 16 vCPUs (Intel Xeon).", "Together these used 11 vCPU-hours."]}}